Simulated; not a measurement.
{"formula": "SrAl2O4", "space_group": "Ama2", "property": "lattice thermal conductivity", "of": {"temperature_K": 300}, "method": {"name": "harmonic phonons by finite displacements in r²SCAN", "program": "Our DFT code for the forces and phonopy 4.13 for the interpolation, with our own scripts for the force constants and sums", "known_error": "In our tests of r²SCAN, 11 of 136 crystals with a measured structure had an imaginary mode, and in 7 crystals whose lowest mode was at 20i to 73i cm⁻¹, VASP's lay within 9 cm⁻¹ of it."}, "notes": ["The remaining notes are on the crystal's structure and ground state.", "The gap in r²SCAN is typically 20 to 30% too narrow, by our tests."], "caution": "Some of these results are doubtful; see the notes after them.", "structure": {"cell": {"a": 8.49, "b": 8.859, "c": 5.127}, "sites": [["Sr", "4b", 0.25, 0.0043, 0], ["Al", "8c", 0.054, 0.1744, 0.4664], ["O", "4a", 0, 0, 0.3334], ["O", "4b", 0.25, 0.2033, 0.3744], ["O", "8c", 0.0449, 0.1774, 0.8085]], "relaxed_in": "r²SCAN", "starting_structure": "a calculated one from the Open Quantum Materials Database"}, "values": {"conductivity_W_per_m_K": null}, "ground_state": {"method": "r²SCAN", "program": "our DFT code", "energy_above_hull_meV_per_atom": 15, "magnetic_order": "none"}, "notes_on_the_results": {"notes": ["No conductivity was calculated, since the Boltzmann equation needs every phonon to be real.", "There are imaginary modes at 1 of the 6 wavevectors that were calculated. The lowest calculated mode is 22i cm⁻¹ at Γ. It has 68% of its kinetic energy on O, 21% on Al and 11% on Sr. O moves furthest. So the crystal would probably distort at 0 K, unless zero-point motion prevents it. Heat can make such a structure stable, which harmonic phonons can't show.", "The remaining notes are on the crystal's structure and ground state.", "The crystal lies 15 meV per atom above another structure of this formula, a measured one (COD 2002284) in space group P2_1."]}, "run_times": {"this_property": ["Our DFT code, r²SCAN single point, 25 runs (14 atoms, 64 k-points): 12 to 20 s each on 4 vCPUs (AMD EPYC), summing to 6.7 min.", "Our DFT code, r²SCAN single point, 78 runs (28 atoms, 32 k-points): 6 to 17 s each on 16 vCPUs, summing to 13 min.", "Our DFT code, r²SCAN DFPT permittivity and Born charges with their ground state (14 atoms, 48 k-points, further k-points of its own for the field's response): 15 s on 16 vCPUs (AMD EPYC).", "phonopy, phonon spectrum and thermal properties from given force constants (14 atoms): 3 s on 4 vCPUs (AMD EPYC).", "phonopy, phonon density of states from given force constants (14 atoms): 2 s on 4 vCPUs (AMD EPYC).", "Together these used 4.0 vCPU-hours."]}}